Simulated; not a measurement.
{"formula": "Bi12SiO20", "space_group": "I23", "property": "an insulator's band gap by Slater's half-occupation idea, a semilocal stand-in for GW", "method": {"name": "the DFT-1/2 method, starting from the crystal as relaxed in r²SCAN", "program": "VASP 6.6.1; Quantum ESPRESSO 7.5 for the free atoms' tabulated potentials", "run_in": "PBEsol-1/2", "in_general": "Ferreira, Marques and Teles's method (2008) adds to PBEsol the change in an atom's potential on losing half an electron, cut off to give the widest gap. It is self-consistent, without spin–orbit coupling. Against Tran and Blaha's measured gaps (2017), ours average 0.3 eV too wide for 32 semiconductors (at worst 1.0), and too narrow for five wide-gap oxides (0.5), seven wide-gap halides (1.0), and copper(I) oxide and halides (0.9). Quantum ESPRESSO's atomic code gives that change in the potential, and VASP the levels. Our own scripts trim the change, add it to the PAW data, choose the shells and radii, and find the band edges.", "caveats": ["Its base functional and its rule for d shells were kept here partly because the alternatives overshot measured gaps further, and this crystal may have been among those compared."]}, "structure": {"cell": {"a": 10.147}, "sites": [["Bi", "24f", 0.0162, 0.1759, 0.3178], ["Si", "2a", 0, 0, 0], ["O", "8c", 0.1972, 0.1972, 0.1972], ["O", "8c", 0.4061, 0.4061, 0.4061], ["O", "24f", 0.0136, 0.3667, 0.7503]], "relaxed_in": "r²SCAN", "starting_structure": "a measured one from the Crystallography Open Database"}, "values": {"band_gap_in_PBEsol-1/2_in_eV": 4.25, "excess_of_the_least_direct_gap_over_the_band_gap_in_PBEsol-1/2_in_eV": 0.23}, "notes_on_the_results": {"notes": ["Band gap in PBEsol-1/2, by VASP, on the structure that r²SCAN gave: 4.25 eV, indirect, from Γ to H. The least direct gap is 4.48 eV, at a point near k = (0.6, 0, 0). Here k is in the reciprocal axes of the conventional cell.", "In plain PBEsol, the valence top's projection on the atoms' orbitals is 79% O p and 14% Bi s. Bi 6s held at least a quarter of the top at a later stage, once another shell had been corrected. Half an electron was taken from each of O 2p and Bi 6s.", "The radii were scanned on a coarser k-mesh, where plain PBEsol gives a gap of 2.41 eV. Each shell was scanned with the other kept shells corrected. With O 2p's potential cut off at 1.28, 1.49 and 1.75 Å, the gap is 4.10, 4.25 and 4.08 eV, against 2.43 without it, so 1.49 Å was taken. With Bi 6s's potential cut off at 0.87, 1.01 and 1.18 Å, the gap is 4.24, 4.25 and 4.23 eV, against 4.17 without it, so 1.01 Å was taken.", "With the correction, the projection is 67% O p and 24% Bi s at the valence top, and 56% Bi p, 17% Bi s and 10% O s at the conduction bottom. Spin–orbit coupling, which is left out, would lower a bottom of Bi p and narrow the gap.", "Band gap in r²SCAN itself, by our DFT code in the ground state: 2.91 eV, indirect, from Γ to H."]}, "run_times": {"this_calculation": ["VASP, PBEsol-1/2 ground state and band-edge search, with the coarser runs that choose the correction (33 atoms, 3×3×3 k-mesh): 44 min on 16 vCPUs (AMD EPYC)."]}}